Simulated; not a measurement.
{"formula": "UPdSb", "space_group": "P6_3/mmc", "property": "plasma frequency and Fermi velocity", "method": {"name": "r²SCAN", "program": "The DFT code and BoltzTraP2 26.3.1", "known_error": "In our tests on 28 metals, its plasma frequencies missed the measured ones by 13% in the median and were mostly too high, most of all in the magnets Fe and FeSn, at 1.7 and 2.6 times the measured."}, "notes": ["BoltzTraP2 interpolated the bands from 246 irreducible k-points. The sums over the Fermi surface are at 300 K, without spin–orbit coupling. The plasma frequency is Drude's, unscreened. All electrons are taken to have one mean free path λ, which isn't calculated. Correlations that make electrons heavier are left out.", "In reality an actinide's 5f bands are much changed by spin–orbit coupling and by correlation, which are left out, so these figures are only a rough guide wherever those bands reach the Fermi level.", "These are the figures of the magnetic order that is given, and can change much with that order.", "The remaining notes are on the crystal's structure and ground state.", "A real form can lie above another if it is made at high pressure or temperature. DFT can also misrank two forms, as r²SCAN puts rutile above anatase, and hcp Co above bcc.", "A partly filled 5f shell has several states in r²SCAN, and a calculation can end in one that is up to 0.1 eV per atom above the lowest, with another gap and another ranking of the magnetic orders. In our tests, r²SCAN's volumes for metals with moments on uranium ran from 4% too small to 7% too large.", "DFT can miss strong correlation in the 5f bands of uranium, so the real states at the Fermi level may be quite different.", "r²SCAN can give a metal moments that are too large, or that the real one lacks, and can choose the wrong order."], "caution": "The crystal's structure or ground state is in some doubt; see the notes after the results.", "structure": {"cell": {"a": 4.618, "c": 7.711}, "sites": [["U", "2a", 0, 0, 0], ["Pd", "2c", "1/3", "2/3", 0.25], ["Sb", "2d", "1/3", "2/3", 0.75]], "relaxed_in": "r²SCAN", "starting_structure": "a calculated one from the Materials Project"}, "values": {"plasma_frequency_eV": 1.71, "rms_fermi_velocity_1e5_m_per_s": 2.64, "resistivity_times_mean_free_path_1e-16_ohm_m2": 49.4, "lowest_plasma_frequency_eV": 1.28, "highest_plasma_frequency_eV": 1.88, "resistivity_times_mean_free_path_along_best_axis_1e-16_ohm_m2": 42.4, "resistivity_times_mean_free_path_along_worst_axis_1e-16_ohm_m2": 73.5, "spin_polarisation_of_current_percent": 76}, "ground_state": {"method": "r²SCAN", "program": "dft", "energy_above_hull_meV_per_atom": 29, "magnetic_order": "ferromagnetic", "kind_of_order_is_decided_in_this_method": false}, "notes_on_the_results": {"notes": ["The plasma frequency is 1.88 eV in the ab plane and 1.28 along c, with a root mean square of 1.71.", "The resistivity times λ is 42.4 × 10⁻¹⁶ Ω m² in the ab plane and 73.5 along c, with a harmonic mean of 49.4.", "The mean plasma frequency is 1.60 eV for the majority spin and 0.60 eV for the minority spin, which add in squares. In these sums the two spins have 0.37 and 0.01 states per eV and atom, with root-mean-square velocities of 2.51 and 5.48 × 10⁵ m/s. With one relaxation time, the current's spin polarisation is 76%, in favour of the majority spin.", "The remaining notes are on the crystal's structure and ground state.", "The crystal lies 29 meV per atom above another structure of this formula, one from our own calculations in space group P6_3mc.", "The ground state's moments on uranium are the spins alone, without the orbital moments that spin–orbit coupling brings. The real moments on uranium, and their order, may be quite different, and in many such metals they vanish.", "The magnetic order is undecided, since the states that were compared may fill their orbitals differently.", "A distortion to a lower symmetry strains the crystal by up to 0.8% and shifts atoms by up to 0.01 Å, which is averaged out in the structure that is given.", "Spin–orbit coupling takes the ground state's density of states at the Fermi level from 0.40 to 0.54 per eV per atom."]}, "run_times": {"this_property": ["r²SCAN single point with band energies, 3 runs (6 atoms, 847 k-points, spin-polarised): from 3.8 min (bands at 98 k-points) to 4.4 min (bands at 320 k-points) on 16 vCPUs (AMD EPYC), summing to 12 min.", "BoltzTraP2, band interpolation and Boltzmann transport, 2 runs (6 atoms, 12 bands): 5 s (98 irreducible k-points) and 5 s (246 irreducible k-points) on 4 vCPUs (Intel Xeon).", "Together these used 3.2 vCPU-hours."]}}